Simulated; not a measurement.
{"formula": "ZnSc6Se5", "space_group": "C2/m", "property": "orbital make-up of the electronic states", "method": {"name": "r²SCAN, with Löwdin's projections of the states", "program": "our DFT code", "known_error": "In our tests on 61 crystals, our DFT code and VASP agreed within 0.05 eV on a centre and 1 point on a share nine times in ten, but another choice of orbitals often changes a share by 10 to 60% of itself, and typically moves a centre by 0.1 eV, or by 0.3 for an early metal's d and 0.7 for a metal's p."}, "notes": ["Our DFT code projects the states on free atoms' orbitals, made orthogonal by Löwdin's method, and our own script averages over energy, so counts and shares are approximate.", "A shell's centre is the mean energy of the middle 80% of its filled states, over all its element's atoms, and its marks are the means around their 10% and 90% points. Its count includes its share of the bonds, so a formally empty shell has one too.", "In our tests against measurement (in arXiv:1505.05245 and arXiv:2007.11150), r²SCAN put the d states of Zn and Cd 1.6 to 3.2 eV too high.", "Energies are from the Fermi level, and states are counted down to −17 eV. A shell may have gaps between its marks, so its centre is a mean and needn't be a level. Weight in a distant band can pull a mark far out, and the centre too.", "Densities of states are of both spins, and are converged to about 5%, except beside narrow peaks and in dips. Those at the Fermi level are averaged over about 0.1 eV, so beside a steep edge they take in its tail.", "The rest of the states lies in shells that aren't named, such as most elements' outer s, or in no orbital, as between the atoms. Most metals' empty p shells aren't projected on, so their neighbours' counts and shares take in part of that weight.", "The d shell of Sc is wide enough to take in part of the neighbours' states, so its weight in the filled states and at the Fermi level can be too high.", "These states are calculated without spin–orbit coupling, which would split Se 4p."], "structure": {"cell": {"a": 6.699, "b": 11.595, "c": 6.707, "beta": 109.48}, "sites": [["Zn", "2a", 0, 0, 0], ["Sc", "4i", 0.2396, 0, 0.7582], ["Sc", "8j", 0.2403, 0.1603, 0.2411], ["Se", "2d", 0, 0.5, 0.5], ["Se", "4g", 0, 0.3341, 0], ["Se", "4h", 0, 0.1708, 0.5]], "relaxed_in": "r²SCAN", "starting_structure": "a calculated one from the Alexandria database"}, "values": {"filled_shells": {"Zn 3d": {"electrons_per_atom": 9.9, "centre_eV": -7.38, "lower_mark_eV": -7.4, "upper_mark_eV": -7.3}, "Sc 3d": {"electrons_per_atom": 2.0, "centre_eV": -2.79, "lower_mark_eV": -7.9, "upper_mark_eV": -0.4}, "Se 4p": {"electrons_per_atom": 4.8, "centre_eV": -4.99, "lower_mark_eV": -6.4, "upper_mark_eV": -3.9}}, "states_at_the_fermi_level_per_eV_per_atom": 0.37, "mean_states_per_eV_per_atom_in_ranges_from_the_fermi_level": {"−1.5 to 0 eV": 0.44, "−0.3 to 0 eV": 0.3, "0 to 0.3 eV": 0.48, "0 to 1.5 eV": 0.93}, "shares_at_the_fermi_level_percent": {"Sc 3d": 84, "Se 4p": 6, "Zn 3d": 1, "the rest": 10}, "states_at_the_fermi_level_per_eV_per_atom_of_its_element": {"Zn 3d": 0.024, "Sc 3d": 0.61, "Se 4p": 0.052}}, "ground_state": {"method": "r²SCAN", "program": "our DFT code", "energy_above_hull_meV_per_atom": 12, "magnetic_order": "none"}, "notes_on_the_results": {"notes": ["Within 1.5 eV of the Fermi level the density of states, per eV and atom and averaged over about 0.1 eV, is highest (1.79) at the upper end of that range. Unaveraged, it is under 0.002, as in a gap or a very light band, from about −3.29 to −1.44 eV."]}, "run_times": {"this_property": ["Our DFT code, r²SCAN single point with density of states (12 atoms, 294 k-points, 1,584-point k-mesh for the density of states): 56 s on 16 vCPUs (AMD EPYC)."]}}